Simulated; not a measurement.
{"formula": "MgPt4Ga2Al", "space_group": "R-3m", "property": "relaxed structure and formation energy", "method": {"name": "r²SCAN", "program": "our DFT code", "known_error": "On alloys and other crystals with few anions or none in our tests, it missed measured formation enthalpies by 0.05 eV per atom and volumes by 1.5% on average. Its competing phases and elements may have used any of our builds. Put on one zero, their energies agreed within 0.13 meV per atom in nine of ten, but about one magnetic run in fifty ended in another state."}, "notes": ["A learned potential took the relaxation's first steps, and DFT finished it. No distortion of lower symmetry was looked for, except any that an order of spins or orbitals brings, so the crystal may be unstable against one.", "The values with spin–orbit coupling rest on a further run, with no atom moved. All the others leave it out. In our tests on six compounds, our DFT code and VASP differed by 0.01 eV per atom on average in the coupling's effect on the formation energy.", "The hull is built from a list of measured and predicted phases of these elements, in the same method. Most of those were relaxed by a learned potential and then loosely by DFT, which in a few left the potential's cell as it was.", "In our tests the cohesive energies of 22 transition metals missed by 0.4 eV per atom on average, and a compound carries its elements' errors in proportion.", "The states at the Fermi level are averaged over about 0.1 eV.", "A label such as Pt1 counts that element's sites, in the structure's order.", "Our list of phases has no other structure of this formula, so none was compared."], "values": {"formation_energy_eV_per_atom": -0.785, "energy_above_hull_meV_per_atom": 83, "cohesive_energy_eV_per_atom": 5.0, "band_gap_eV": 0.0, "states_at_fermi_level_per_eV_per_atom": 0.22, "unenhanced_sommerfeld_coefficient_mJ_per_K2_per_mol_of_atoms": 0.51, "density_g_per_cm3": 13.36, "volume_Å3_per_atom": 15.09, "magnetic_order": "none", "formation_energy_with_spin_orbit_eV_per_atom": -0.748, "band_gap_with_spin_orbit_eV": 0.0, "states_at_fermi_level_with_spin_orbit_per_eV_per_atom": 0.23, "dimensions_of_bonding": 3, "is_polar": false, "nearest_neighbours_Å": {"Pt–Al": 2.44, "Pt–Ga": 2.54, "Mg–Pt": 2.81}, "neighbours": {"Mg": "8 Pt (6 at 2.81 and 2 at 2.92 Å) and 6 Ga at 3.01 Å", "Pt1": "3 Al at 2.63 Å, 4 Ga (3 at 2.80 and 1 at 2.83 Å), 1 Mg at 2.92 Å and 6 Pt (3 at 2.96 and 3 at 3.00 Å)", "Pt2": "1 Al at 2.44 Å, 4 Ga (3 at 2.54 and 1 at 2.94 Å), 3 Mg at 2.81 Å and 3 Pt at 3.00 Å", "Ga": "8 Pt at 2.54 to 2.94 Å and 3 Mg at 3.01 Å", "Al": "8 Pt (2 at 2.44 and 6 at 2.63 Å) [cube]"}, "shortest_distances_of_other_pairs_Å": {"Ga–Al": 3.23}, "lowest_mixture_of_other_formulas": [{"formula": "PtGa", "space_group": "P6_3/mmc", "share_of_atoms": 0.5, "formation_energy_eV_per_atom": -0.708, "structure_is_from": "Alexandria"}, {"formula": "MgPt2Al", "space_group": "P4/mmm", "share_of_atoms": 0.5, "formation_energy_eV_per_atom": -1.027, "structure_is_from": "Alexandria"}], "energy_above_that_mixture_meV_per_atom": 83}, "structure": {"cell": {"a": 4.336, "c": 22.243}, "sites": [["Mg", "3a", 0, 0, 0], ["Pt", "6c", 0, 0, 0.1312], ["Pt", "6c", 0, 0, 0.3903], ["Ga", "6c", 0, 0, 0.2583], ["Al", "3b", 0, 0, 0.5]], "relaxed_in": "r²SCAN", "before_relaxation": {"source": "a calculated one from the Alexandria database", "space_group": "R-3m", "cell": {"a": 4.375, "c": 22.37}, "sites": [["Mg", "3a", 0, 0, 0], ["Pt", "6c", 0, 0, 0.1313], ["Pt", "6c", 0, 0, 0.3891], ["Ga", "6c", 0, 0, 0.2581], ["Al", "3b", 0, 0, 0.5]]}}, "notes_on_the_results": {"notes": ["The formation energy is relative to hcp Mg, fcc Pt, α-Ga and fcc Al.", "No lower state came from starting with parallel spins."]}, "run_times": {"relaxation_and_ground_state": ["The learned potential PET-MAD, first guess at the structure, which DFT may not use (8 atoms): 13 s on 4 vCPUs (AMD EPYC).", "Our DFT code, r²SCAN single point, 5 runs (8 atoms): from 8 s (81 k-points, spin-polarised) to 16 s (864 k-points) on 4 vCPUs (Intel Xeon), summing to 57 s.", "Our DFT code, r²SCAN relaxation, 2 runs (8 atoms): 7 s (392 k-points, 7 steps) and 18 s (864 k-points, 5 steps) on 16 vCPUs.", "Our DFT code, r²SCAN single point with band energies (8 atoms, 392 k-points, bands at 180 k-points): 23 s on 4 vCPUs (Intel Xeon).", "Our DFT code, r²SCAN single point with density of states (8 atoms, 196 k-points, 1,568-point k-mesh for the density of states): 18 s on 4 vCPUs (Intel Xeon).", "Our DFT code, r²SCAN+SOC single point with density of states (8 atoms, 196 k-points, 1,568-point k-mesh for the density of states): 18 s on 16 vCPUs (Intel Xeon).", "Together these used 19 vCPU-minutes."]}}